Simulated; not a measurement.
{"formula": "CaScZnGa", "space_group": "F-43m", "property": "optical response and colour of a metal", "method": {"name": "r²SCAN", "program": "our DFT code", "known_error": "In our tests on 21 metals, its reflectance near 633 nm missed the measured one by 4 percentage points in the median, but by 19 to 28 in copper, TiN and AuAl₂, and in an earlier test by 38 in VN."}, "notes": ["The spectrum is that of independent particles, without local fields or spin–orbit coupling. The free electrons' damping isn't calculated, but taken as 0.1 eV. The transitions between bands are smeared by 0.1 eV, and their lifetimes, which would smooth peaks and dips, are left out.", "A reflectance is a flat surface's at normal incidence, and the colour is that of its mirror reflection in daylight. They and ε are means over polarisations. The film is free-standing and has that mean ε, and the sunlight is AM1.5G. The sphere is far smaller than the wavelength, and a value for a range is a mean over photon energy.", "The lowest plasmon is taken as the first energy at which ε₁ rises through zero with an ε₂ under 2, or under 5 if that zero is sharp. The strongest peak of energy loss can lie far higher. Over 8 eV ε₁ often grazes zero, so the plasmon can be many eV wide, and another zero could have counted. Its energy hasn't been tested against measurement."], "structure": {"cell": {"a": 6.957}, "sites": [["Ca", "4a", 0, 0, 0], ["Sc", "4b", 0.5, 0.5, 0.5], ["Zn", "4c", 0.25, 0.25, 0.25], ["Ga", "4d", 0.75, 0.75, 0.75]], "relaxed_in": "r²SCAN", "starting_structure": "a calculated one from the Alexandria database"}, "values": {"unscreened_plasma_energy_of_free_electrons_eV": 4.15, "lowest_plasmon_eV": 12.98, "interband_onset_eV": null, "reflectance_percent": {"450 nm": 53, "550 nm": 51, "633 nm": 54, "650 nm": 53}, "permittivity_at_633_nm": {"ε1": 0.28, "ε2": 20}, "interband_ε2": {"0.5 eV": 117, "0.75 eV": 39, "1 eV": 13, "1.25 eV": 9.7, "1.5 eV": 14, "2 eV": 19, "3 eV": 14, "5 eV": 7.8}, "colour_CIELAB": {"L*": 77, "a*": 3, "b*": -2, "C*": 3}, "sunlight_absorbed_by_an_opaque_piece_percent": 42, "daylight_through_a_10_nm_film_percent": 25, "absorption_of_a_small_sphere_in_water_um2_per_um3": {"400 to 700 nm": 16, "700 to 1350 nm": 8.1}, "mean_interband_ε2_from_800_to_2500_nm": 33}, "ground_state": {"method": "r²SCAN", "program": "our DFT code", "energy_above_hull_meV_per_atom": 85, "magnetic_order": "none"}, "repeats": [{"of": "a metal's optical spectrum", "report": ["Where the record gives no value, any figure that this repeat has for it isn't a value either.", "Optical spectrum by independent particles, in VASP with r²SCAN, on the structure that r²SCAN relaxed in our DFT code, without local fields or spin–orbit coupling. It takes from our DFT code what the highest bands add to ε₁. The free electrons' damping isn't calculated, but taken as 0.1 eV. VASP smears the transitions by 0.13 eV, against 0.1 in our DFT code, so more of the lowest ones' absorption can show at 0.5 eV.", "The free electrons' plasma energy is 3.88 eV. The mean ε₁ first rises through zero at 1.37 eV, but with an ε₂ of 12 that is too damped to count as a plasmon. The lowest zero that is sharp, or has little loss, is the plasmon at 12.98 eV.", "The transitions between bands give a mean ε₂ of 102 at 0.5 eV, 15 at 1 eV, 19 at 2 eV, 14 at 3 eV and 7.5 at 5 eV. Up to 8 eV, it has peaks of 107 at 0.5 eV, 20 at 1.9 eV and 7.9 at 5.1 eV. It is already over 1 at 0.3 eV, the lowest energy that is looked at, so no onset is given. A clear window, in which it stays under 1 just above the plasmon, is looked for only where the plasmon lies under 5 eV.", "At 633 nm (1.96 eV) the mean ε is 0.67 + 20i, which carries no surface plasmon at this wavelength, so that the quality −ε₁/ε₂ counts as 0, and a flat surface reflects 53%, as a mean over polarisations.", "It reflects 54% at 450 nm, 51% at 550 nm and 53% at 650 nm. In daylight that is a lightness L* of 77, with a* = 2 (red is positive and green negative) and b* = −2 (yellow is positive and blue negative), for a chroma of 3.", "An opaque piece absorbs 42% of sunlight (AM1.5G), and a free film 10 nm thick would pass 25% of daylight.", "A sphere of it in water, far smaller than the wavelength, has a cross-section for absorption, in μm² for each μm³, of 16 from 400 to 700 nm and 8.1 from 700 to 1350 nm, as means over photon energy. Between 0.5 and 5 eV its most prominent peak is at 4.56 eV, where it is 94 and ε is −2.5 + 5.0i. The sphere's plasmon needs ε₁ near −3.5 and a small ε₂.", "From 800 to 2500 nm the transitions between bands give a mean ε₂ of 32. Within that range their ε₂ is 102 at 0.5 eV, 44 at 0.75 eV, 15 at 1 eV, 10 at 1.25 eV and 14 at 1.5 eV.", "These values are from the mean of the spectra on several k-meshes, whose plasma energies are 3.8, 3.9 and 3.9 eV."]}], "notes_on_the_results": {"notes": ["The mean ε₁ first rises through zero at 0.40 eV, but with an ε₂ of 74 that is too damped to count as a plasmon. The lowest zero that is sharp, or has little loss, is the plasmon at 12.98 eV.", "Up to 8 eV, the mean ε₂ of the transitions between bands has local peaks of 126 at 0.6 eV, 21 at 1.9 eV and 8.5 at 5.1 eV. It is already over 1 at 0.3 eV, the lowest energy that is looked at, so no onset is given. A clear window, in which it stays under 1 just above the plasmon, is looked for only where the plasmon lies under 5 eV.", "Between 0.5 and 5 eV, a small sphere of it in water absorbs with its most prominent peak at 4.56 eV, where its cross-section for each volume is 97 μm² per μm³ and ε is −2.5 + 4.8i. The sphere's plasmon needs ε₁ near −3.5 and a small ε₂."]}, "run_times": {"this_property": ["Our DFT code, r²SCAN single point with independent-particle optics (4 atoms, 9×9×9 k-mesh, 59 bands, k·p interpolation between the k-points): 30 s on 4 vCPUs (AMD EPYC)."]}}